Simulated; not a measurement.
{"formula": "Pu2TcAu", "space_group": "P4/mmm", "property": "Mössbauer parameters", "of": {"nucleus": "197Au"}, "method": {"name": "r²SCAN", "program": "dft", "known_error": "Those of linear gold(I) were 11 to 38% too small, and those of square-planar gold(III) up to 1.9 mm/s off, most of all where the measured one is near zero. These runs use the DFT code's usual PAW data, as the ground state did."}, "notes": ["The hyperfine field rests on the calculated magnetic order, leaves out its orbital and dipolar parts, which can be as large, and isn't given as a value. It has hardly been tested at this nucleus, and may be several times off.", "Spin–orbit coupling is left out, which can move the gradients at and beside Pu and Au. In our tests it moved some heavy elements' by next to nothing, and Bi's in Bi₂Se₃ by over half.", "The gradients are those of the magnetic state, whose order, uneven filling of the orbitals or slight distortion can give a site a gradient or an asymmetry that the structure's symmetry forbids.", "The line was fitted to shifts from −1.47 to +2.45 mm/s, so one outside that range may be further off.", "The remaining notes are on the crystal's structure and ground state.", "A partly filled 5f shell has several states in r²SCAN, and a calculation can end in one that is up to 0.1 eV per atom above the lowest, with another gap and another ranking of the magnetic orders. In our tests, r²SCAN's volumes for metals with moments on plutonium ran from 6% too small to 10% too large.", "The ground state's moments on plutonium are the spins alone, without the orbital moments that spin–orbit coupling brings. The real moments on plutonium, and their order, may be quite different, and in many such metals they vanish.", "DFT can miss strong correlation in the 5f bands of plutonium, so the real states at the Fermi level may be quite different.", "r²SCAN can give a metal moments that are too large, or that the real one lacks, and can choose the wrong order."], "caution": "The crystal's structure or ground state is in some doubt; see the notes after the results.", "structure": {"cell": {"a": 3.247, "c": 8.146}, "sites": [["Pu", "2g", 0, 0, 0.2273], ["Tc", "1c", 0.5, 0.5, 0], ["Au", "1d", 0.5, 0.5, 0.5]], "relaxed_in": "r²SCAN", "starting_structure": "a calculated one from the Alexandria database"}, "values": {"sites": {"Au": {"isomer_shift_mm_per_s": null, "quadrupole_splitting_mm_per_s": 0.2, "Vzz_1e21_V_per_m2": 1.92, "asymmetry": 0, "Vzz_axis": "along c", "contact_hyperfine_field_T": null}}}, "ground_state": {"method": "r²SCAN", "program": "dft", "energy_above_hull_meV_per_atom": 39, "magnetic_order": "ferrimagnetic"}, "notes_on_the_results": {"notes": ["The parameters are for atoms at rest. Velocities are for the γ ray of 77.3 keV. The splitting has the sign of eQVzz, for the ground level's tabulated quadrupole moment Q of +547 mb (Stone, IAEA, INDC(NDS)-0833, 2021).", "At Au the isomer shift comes out as +6.22 mm/s.", "At Au the calculation gives a contact hyperfine field of −172.1 T, counted as positive along the crystal's net spin moment.", "By Löwdin's projections in the DFT code, Au's d orbitals hold 9.60 electrons, and dxy + dx²−y² − (dxz + dyz)/2 − dz² is +0.05, with z along the axis of Vzz. These counts move charge from anions to cations, so they compare only between sites with like neighbours, and to about 0.03 electron. A positive imbalance makes Vzz more positive, but uneven p orbitals, which aren't counted, often outweigh it.", "The isomer shift is against a source in Pt, from the density at the nucleus by a straight line that is fitted to the measured shifts of 12 sites. It misses those by nearly a fifth of their range, so the shift isn't given as a value.", "The remaining notes are on the crystal's structure and ground state.", "Spin–orbit coupling takes the ground state's density of states at the Fermi level from 1.27 to 1.65 per eV per atom. So large a change may come from a sharp peak, and is then unreliable."]}, "run_times": {"this_property": ["r²SCAN single point with electric field gradients (4 atoms, 11,520 k-points, spin-polarised): 2.1 min on 16 vCPUs (Intel Xeon).", "r²SCAN single point with electric field gradients on a coarser k-mesh as a check (4 atoms, 4,536 k-points, spin-polarised): 2.2 min on 4 vCPUs (Intel Xeon).", "r²SCAN single point (4 atoms, 2,400 k-points, spin-polarised): 1.8 min on 4 vCPUs (Intel Xeon).", "Together these used 49 vCPU-minutes."]}}